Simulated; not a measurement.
{"formula": "C10H14CdN4O4", "space_group": "P-1", "property": "electric field gradients and quadrupole couplings", "method": {"name": "r²SCAN+rVV10", "program": "dft", "known_error": "In our tests on 74 crystals, 83 quadrupole couplings of various elements lay typically 10% from the measured ones, and within 25% four times in five, though small ones can be far off."}, "notes": ["The gradients are for atoms at rest. Vzz is the tensor's principal value of largest size. A coupling is the size of eQVzz/h, for the isotope's tabulated quadrupole moment Q (Stone, IAEA, INDC(NDS)-0833, 2021). A site's number counts its element's sites in the structure's order.", "Our tests had no ²H, and no ¹⁴N in a molecule. Where water or a CH₃, NH₃ or NH₄ group turns, a measured coupling is an average, and can be far smaller.", "The remaining notes are on the crystal's structure and ground state.", "The gap in r²SCAN+rVV10 is typically 20 to 30% too narrow, by our tests."], "caution": "Some of these results are doubtful; see the notes after them.", "values": {"sites": {"Cd": {"Vzz_1e21_V_per_m2": -9.78, "asymmetry": 0.82}, "C1": {"Vzz_1e21_V_per_m2": 1.37, "asymmetry": 0.24}, "C2": {"Vzz_1e21_V_per_m2": -2.08, "asymmetry": 0.71}, "C3": {"Vzz_1e21_V_per_m2": -2.56, "asymmetry": 0.25}, "C4": {"Vzz_1e21_V_per_m2": -0.72, "asymmetry": 0.81}, "C5": {"Vzz_1e21_V_per_m2": 4.1, "asymmetry": 0.38}, "O1": {"Vzz_1e21_V_per_m2": -12.6, "asymmetry": 0.58, "isotope": "17O", "quadrupole_coupling_size_MHz": 7.79, "highest_NQR_line_MHz": 2.21}, "O2": {"Vzz_1e21_V_per_m2": -12.9, "asymmetry": 0.6, "isotope": "17O", "quadrupole_coupling_size_MHz": 7.99, "highest_NQR_line_MHz": 2.26}, "N1": {"Vzz_1e21_V_per_m2": 7.33, "asymmetry": 0.65, "Vzz_axis": "at 55° to its shortest bond (to C)", "isotope": "14N", "quadrupole_coupling_size_MHz": 3.62, "highest_NQR_line_MHz": 3.31}, "N2": {"Vzz_1e21_V_per_m2": 5.9, "asymmetry": 0.71, "Vzz_axis": "at 76° to the line to its nearest atom, an H", "isotope": "14N", "quadrupole_coupling_size_MHz": 2.92, "highest_NQR_line_MHz": 2.71}, "H1": {"Vzz_1e21_V_per_m2": 3.06, "asymmetry": 0.07, "isotope": "2H", "quadrupole_coupling_size_MHz": 0.211, "highest_NQR_line_MHz": 0.162}, "H2": {"Vzz_1e21_V_per_m2": 2.96, "asymmetry": 0.07, "isotope": "2H", "quadrupole_coupling_size_MHz": 0.204, "highest_NQR_line_MHz": 0.157}, "H3": {"Vzz_1e21_V_per_m2": 2.74, "asymmetry": 0.03, "isotope": "2H", "quadrupole_coupling_size_MHz": 0.189, "highest_NQR_line_MHz": 0.143}, "H4": {"Vzz_1e21_V_per_m2": 2.8, "asymmetry": 0.08, "isotope": "2H", "quadrupole_coupling_size_MHz": 0.194, "highest_NQR_line_MHz": 0.149}, "H5": {"Vzz_1e21_V_per_m2": 2.39, "asymmetry": 0.21, "isotope": "2H", "quadrupole_coupling_size_MHz": 0.165, "highest_NQR_line_MHz": 0.133}, "H6": {"Vzz_1e21_V_per_m2": 2.83, "asymmetry": 0.03, "isotope": "2H", "quadrupole_coupling_size_MHz": 0.196, "highest_NQR_line_MHz": 0.148}, "H7": {"Vzz_1e21_V_per_m2": 2.83, "asymmetry": 0.03, "isotope": "2H", "quadrupole_coupling_size_MHz": 0.196, "highest_NQR_line_MHz": 0.148}}}, "structure": {"cell": {"a": 5.13, "b": 7.584, "c": 8.948, "alpha": 67.68, "beta": 89.49, "gamma": 73.84}, "sites": [["Cd", "1a", 0, 0, 0], ["C", "2i", -0.0058, 0.6474, 0.6953], ["C", "2i", 0.0896, 0.7784, 0.7394], ["C", "2i", 0.2041, 0.3964, 0.2026], ["C", "2i", 0.4417, 0.7821, 0.3828], ["C", "2i", 0.4262, 0.1933, 0.7724], ["O", "2i", 0.1981, 0.1615, 0.7783], ["O", "2i", 0.4507, 0.7899, 0.1129], ["N", "2i", 0.041, 0.1883, 0.1397], ["N", "2i", 0.2195, 0.2948, 0.1069], ["H", "2i", 0.058, 0.5924, 0.6022], ["H", "2i", 0.2404, 0.8531, 0.6898], ["H", "2i", 0.2346, 0.7749, 0.3703], ["H", "2i", 0.328, 0.4944, 0.19], ["H", "2i", 0.3488, 0.2807, 0.0192], ["H", "2i", 0.4406, 0.9055, 0.4175], ["H", "2i", 0.4333, 0.354, 0.5199]], "relaxed_in": "r²SCAN+rVV10", "starting_structure": "a measured one from the Crystallography Open Database"}, "ground_state": {"method": "r²SCAN+rVV10", "program": "dft", "energy_above_hull_meV_per_atom": 172, "magnetic_order": "none"}, "notes_on_the_results": {"notes": ["By Löwdin's projections, N1's p orbital along the axis of Vzz holds 1.02 electrons, and the two across it 1.43 each on average; N2's p orbital along the axis of Vzz holds 1.07 electrons, and the two across it 1.39 each on average. These counts move charge from anions to cations, so they compare only between sites with like neighbours, and to about 0.03 electron. In our tests such counts followed large changes of a gradient, but not always those of about 10%.", "Where the asymmetry is near 1, Vzz's sign and axis say little.", "The remaining notes are on the crystal's structure and ground state.", "Its volume ends 8% smaller than in the measured structure from which it began. The calculation leaves out thermal and zero-point expansion."]}, "run_times": {"this_property": ["r²SCAN+rVV10 single point with electric field gradients (33 atoms, 140 k-points): 13 s on 16 vCPUs (AMD EPYC).", "r²SCAN+rVV10 single point (33 atoms, 140 k-points): 20 s on 16 vCPUs (AMD EPYC).", "Together these used 8.8 vCPU-minutes."]}}